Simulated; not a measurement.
{"series": "Selective deposition: Hf(NMe₂)₄ [tetrakis(dimethylamido)hafnium], after Si(nPr)(OMe)₃ [trimethoxy(propyl)silane], on two surfaces. The first is each member in turn, and the second is amorphous HfO₂ with 6.7 OH per nm²", "what_changes": "the first surface", "about": "These values are gathered from the members' own records, and the series may have further members that aren't given here. A pair of members is compared in the methods that have both. The methods disagree on it if two put it in opposite orders, each by more than any stated margin, and it's otherwise too close to tell if one is within that margin. Signs are counted likewise. A percentage is null where the mean size is within the margin. Agreement between methods doesn't show that they're right.", "quantities": [{"quantity": "the inhibitor's binding energy on the first clean surface less that on the second, in eV, which is negative where the first binds it more strongly", "methods_and_checks": ["Plane-wave PAW DFT, on periodic slabs. Learned potentials quenched any glass and proposed the poses and paths, and r²SCAN+rVV10 refined the lowest, so it gives the structures, bond lengths and charges. The other functionals' energies are single points on those structures, with hybrids only where the slab has a gap. A lower pose or path may exist, and only a few sorts of first reaction were searched. This method's transition states missed our check against measurements: r²SCAN+rVV10 put 18 of 19, mostly of small molecules on silicon and metals, lower against the gas than experiments do, and was off by 0.38 eV on average (76% of their mean size, or 3.7 decades in a rate at 250 °C), and rev-vdW-DF2 by 0.30 eV (59%). A second check judged r²SCAN+rVV10's mean errors by pass marks that we fixed beforehand. Its measurements are mostly of small molecules, and its desorptions mostly of weakly bound ones, near 200 K. The 55 free-energy barriers to desorption from metals were 22% off, mostly too high, which passes, but is no better than guessing one value for all (rev-vdW-DF2 was 30% off, mostly too low, and misses). Without Au and Ag r²SCAN+rVV10's error is 32%, which would miss. The 31 on bare oxides and graphite were 18% off, which passes (rev-vdW-DF2 was 29% off, and misses). The 20 prefactors of desorption were 1.5 decades off, mostly too high, which only just passes, but is no better than guessing one value for all. The 16 free-energy barriers to a first reaction on metals were 26% off, mostly too low, which misses (rev-vdW-DF2 was 26% off, mostly too low, and misses). The 14 free-energy barriers to a layer's decomposition on metals were 51% off, mostly too high, which misses, and is no better than guessing one value for all (rev-vdW-DF2 was 50% off, and misses). The worst was four times too high, in a perfect layer that left its fragments no free site, and 3 more layers gave no value. The 10 chances that a precursor reacts at a collision were 4.2 decades off, too high in 8, which misses, and is no better than guessing one value for all (rev-vdW-DF2 was 4.0 decades off, too high in 8, and misses). About half of those references are our estimates from the dose that saturates a face, whereas the calculation is for its best site. The 12 chances that H₂ or CH₄ reacts at a collision with a metal were 1.6 decades off, too high in 12, which passes (rev-vdW-DF2 was 1.0 decades off, too high in 10, and passes). The 43 full layers' densities were 27% off, which misses. On metals the outcome was right for 42 of 43 molecules that react on heating, and 18 of 27 that leave whole, which misses. Another 5 of its slowest cases hadn't ended. No rate was checked for a precursor of Mo, Ru or Hf, on a native oxide, or for any precursor on a layer. These are calculated steps on ideal slabs, and no forecast of whether or where a film grows, even where the methods agree. A rule that we built on such steps called 22 of 50 published cases of selective deposition rightly (44%), where always saying “no selectivity” gets 25."], "members": [{"member": "TiN(111), with a full layer of O in the places of the next N, and H on one O in three", "note": "Its binding on oxidised TiN has these doubts. One of the face's protons moved to, or well towards, another atom under the bound molecule. The binding includes that, and no barrier to it was searched for. Our oxidised TiN ends in a closed, ordered layer, in which each O is bonded to three Ti, with no terminal OH or open Ti. In r²SCAN+rVV10 at 250 °C, eight inhibitors reacted 3 to 26 decades more slowly on it than on our amorphous TiO₂, so a real, disordered oxide on TiN may be far more reactive.", "r²SCAN+rVV10": 0.29, "rev-vdW-DF2": 0.03, "optB88-vdW": 0.14}, {"member": "a disordered RuO₂ layer on Ru(0001), with 3.8 OH per nm² (a model of ruthenium's native oxide)", "note": "Its binding on oxidised Ru has these doubts. The face has rearranged under the bound molecule, in that 1 of its Ru–O bonds parted. The binding includes that, and no barrier to it was searched for. In r²SCAN+rVV10 the sizes of the face's moments grow by 2 μB in all under the bound molecule, and the binding includes that change.", "r²SCAN+rVV10": -0.29, "rev-vdW-DF2": -0.07, "optB88-vdW": -0.02}, {"member": "amorphous MoO₃ with 4.1 OH per nm² (a model of molybdenum's native oxide)", "note": "Its binding on oxidised Mo has these doubts. D3's coefficients for Mo switch near these structures, by a step of about 0.18 eV for each such atom, so HSE06-D3(BJ)'s values are less sure.", "r²SCAN+rVV10": 0.44, "rev-vdW-DF2": 0.22, "optB88-vdW": 0.36, "HSE06-D3(BJ)": 0.54, "ωB97M-V": 0.63}, {"member": "amorphous WO₃ with 4.1 OH per nm² (a model of tungsten's native oxide)", "note": "Its binding on oxidised W has these doubts. D3's coefficients for W switch near these structures, by a step of about 0.13 eV for each such atom, so HSE06-D3(BJ)'s values are less sure.", "r²SCAN+rVV10": 0.28, "rev-vdW-DF2": 0.07, "optB88-vdW": 0.16, "HSE06-D3(BJ)": 0.41, "ωB97M-V": 0.41}, {"member": "bare C54-TiSi₂(001)", "note": "Its binding on TiSi₂(001) has these doubts. The face has rearranged under the bound molecule, in that 6 of its Si–Si and 2 of its Ti–Si bonds parted. The binding includes that, and no barrier to it was searched for. The search for poses also met a reacted state (Si(nPr)(OMe)₃ → SiC₅H₁₃O₂* + CH₃O*) at about -2.5 eV in r²SCAN+rVV10, below the bound molecule and every product on the surface that is given. No path to it is given, so the molecule may be held more firmly than these values and rates suggest.", "r²SCAN+rVV10": -0.68, "rev-vdW-DF2": -0.79, "optB88-vdW": -0.63}, {"member": "bare Co(0001)", "r²SCAN+rVV10": 0.04, "rev-vdW-DF2": 0.04, "optB88-vdW": 0.24}, {"member": "bare Mo(110)", "note": "Its binding on Mo(110) has these doubts. The bound molecule has a bond far longer than in the gas (Si–O, by 22%), so it's only loosely called whole.", "r²SCAN+rVV10": -0.48, "rev-vdW-DF2": -0.56, "optB88-vdW": -0.2}, {"member": "bare Pt(111)", "note": "Its binding on Pt(111) has these doubts. The program warned of the electronic state or energy of the bound molecule (unconfirmed nonmagnetic state).", "r²SCAN+rVV10": 0.06, "rev-vdW-DF2": 0.12, "optB88-vdW": 0.3}, {"member": "bare Ru(0001)", "r²SCAN+rVV10": -0.31, "rev-vdW-DF2": -0.23, "optB88-vdW": 0.0}, {"member": "bare TiN(100)", "note": "Its binding on TiN(100) has these doubts. The bound molecule comes within 2.8 Å of its periodic image, so its energy includes that contact.", "r²SCAN+rVV10": -0.77, "rev-vdW-DF2": -0.72, "optB88-vdW": -0.56}, {"member": "bare W(110)", "note": "Its binding on W(110) has these doubts. The bound molecule has a bond far longer than in the gas (Si–O, by 26%), so it's only loosely called whole.", "r²SCAN+rVV10": -0.87, "rev-vdW-DF2": -0.83, "optB88-vdW": -0.42}, {"member": "bare cubic TaN(100), distorted", "note": "Its binding on TaN(100) has these doubts. The single point of the bound molecule has a force of 0.13 eV/Å, where the run that made its structure had 0.03. That run had no spin, and the single point has moments. Our TaN(100) has only three planes, which may be too few. ", "r²SCAN+rVV10": -1.72, "rev-vdW-DF2": -1.61, "optB88-vdW": -1.45}, {"member": "wurtzite CoO(0001) with 5.7 bridging OH per nm² (a model of cobalt's native oxide)", "note": "Its binding on oxidised Co has these doubts. The face has rearranged under the bound molecule, in that 1 of its Co–O and 1 of its O–H bonds parted. The binding includes that, and no barrier to it was searched for. On the cobalt oxide, rev-vdW-DF2 and optB88-vdW nearly close the slab's gap (to 0.1 and 0.2 eV, against 0.9 in r²SCAN+rVV10 and 2.6 in HSE06-D3(BJ)), so their values there deserve less trust. For two layers' loss by heat they put the products 0.4 to 1.1 eV (18 to 36%) below r²SCAN+rVV10's, where HSE06-D3(BJ) put them 0.3 eV above.", "r²SCAN+rVV10": 0.04, "rev-vdW-DF2": 0.03, "optB88-vdW": 0.15, "HSE06-D3(BJ)": 0.18}], "agreement": {"margin": 0.05, "all methods": {"on_each_member's_sign": {"agree": 8, "disagree": 0, "too_close_to_tell": 5}, "on_each_pair's_order": {"agree": 64, "disagree": 7, "too_close_to_tell": 7}}, "rev-vdW-DF2 against r²SCAN+rVV10": {"on_each_member's_sign": {"agree": 10, "disagree": 0, "too_close_to_tell": 3}, "on_each_pair's_order": {"agree": 65, "disagree": 2, "too_close_to_tell": 11}, "mean_difference": -0.0254, "mean_absolute_difference_as_percent_of_the_mean_size": 23.1, "mean_absolute_difference_in_changes_between_members_as_percent_of_their_mean_size": 24.5}, "optB88-vdW against r²SCAN+rVV10": {"on_each_member's_sign": {"agree": 9, "disagree": 0, "too_close_to_tell": 4}, "on_each_pair's_order": {"agree": 64, "disagree": 7, "too_close_to_tell": 7}, "mean_difference": 0.157, "mean_absolute_difference_as_percent_of_the_mean_size": 43.7, "mean_absolute_difference_in_changes_between_members_as_percent_of_their_mean_size": 30.9}, "HSE06-D3(BJ) against r²SCAN+rVV10": {"on_each_member's_sign": {"agree": 2, "disagree": 0, "too_close_to_tell": 1}, "on_each_pair's_order": {"agree": 3, "disagree": 0}, "mean_difference": 0.123, "mean_absolute_difference_as_percent_of_the_mean_size": 48.7, "mean_absolute_difference_in_changes_between_members_as_percent_of_their_mean_size": 10.0}, "ωB97M-V against r²SCAN+rVV10": {"on_each_member's_sign": {"agree": 2, "disagree": 0}, "on_each_pair's_order": {"agree": 1, "disagree": 0}, "mean_difference": 0.16, "mean_absolute_difference_as_percent_of_the_mean_size": 44.4, "mean_absolute_difference_in_changes_between_members_as_percent_of_their_mean_size": 37.5}}}]}